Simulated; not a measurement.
{"fragment": "H", "formula": "H", "covered_by": "CH2CHCH2*, 2 in the cell, or 1.8 a nm²", "face": "Mo(110)", "about": "Part of a network of reactions for the thermal atomic layer deposition of Mo on itself. The slab was cut from the crystal at rev-vdW-DF2's lattice (a = 3.149 Å), and is 6.7 Å thick, with its lowest 50% of atoms held. In rev-vdW-DF2's tests of this slab with Cl, CO and an adatom, a finer k-mesh than the energies' moved an energy of adsorption by up to 0.03 eV (1.5%), a wider cell (where the site was the same) by 0.02 eV (0.8%), and more held layers by 0.02 eV (0.9%), where the percentages are of those energies' mean size. ", "method": "Plane-wave PAW DFT in our DFT code. rev-vdW-DF2 made the structures and vibrations, from starts that learned potentials proposed, and r²SCAN+rVV10, optB88-vdW and RPBE are single points on those structures. optB88-vdW is close kin to rev-vdW-DF2, so their agreement shows little. RPBE has no dispersion, so it binds large fragments too weakly, to the slab and to each other. A star marks what is adsorbed. Energies are electronic, with no zero-point energy unless they say so. PET-MAD ran with D3 dispersion. The slab is Mo64, with its lowest 32 atoms held, in a cell of 1.12 nm² by 22.5 Å, with a dipole correction. Its k-mesh is 2×2 shifted for structures and 3×3 for energies, which are extrapolated from a Gaussian smearing of 0.2 eV. Each energy had a search for lower electronic states. rev-vdW-DF2's also tested for a magnet, and the other methods have spin only where it found one. In a bond or a structure the slab's atoms are marked (s) and the layer's (l), and z is from the slab's highest atom under the layer alone. Atoms count as bonded within 1.22 times the sum of their covalent radii plus 0.1 Å, and hollows of different stacking aren't told apart. Wavenumbers are with the slab held still, so by the reduced mass the stretch of a bond to one of its atoms is too low, by up to about half where that atom is much the lighter. The layer is held still too, so the stretch of a heavy atom's bond to one of its light atoms can be several times too low. The layer's copies are spectators, and whatever the equation names is added to them. Every structure has that same count, which stay whole on the slab but are arranged anew, and its energy is taken against the layer alone, as its own search arranged it, which needn't be the lowest way. What is added can squeeze the spectators into the rest of a small cell, which can cost more than on a wide face at this coverage. Only a metal atom that is added, bare or in a complex, may bond to spectators, and not if one of its ligands is their like. Any other bond to one counts as another species, and so as another step. Whether such a layer would form, or last at a process's temperature, isn't tested here.", "the_layer_alone_in_rev-vdW-DF2": {"copies_by_their_bonds": {"C to 1 Mo; C to 2 Mo; C to 3 Mo; H to 1 Mo (×2)": 2}}, "known_errors": ["Against 9 binding energies of H, O and small molecules on Ru, Rh and Ir, derived from measurements, the mean absolute error was 0.33 eV (29% of the mean size) in rev-vdW-DF2, 0.49 (43%) in r²SCAN+rVV10, 0.33 (29%) in optB88-vdW and 0.29 (25%) in RPBE. In rev-vdW-DF2, all of them were too strong. RPBE's error is mostly that of NH₃ and two alkanes, which it binds too weakly or not at all. In rev-vdW-DF2, 7 differences between them of over 0.2 eV (0.61 on average) were 25% off, and 100% had the right sign. So rev-vdW-DF2 missed our pass mark (0.2 eV and 25%, with differences under 50% off and 85% right in sign). Trends between faces are barely tested. No measured case had a halogen, a precursor or a large ligand, or was on Mo or a compound.", "That check is of clean faces. Among spectators only two values were checked, water's binding among O on Ru and CO's barrier to burning among O on Rh (with 0.44 of a layer, against the measured 0.5), and the mean absolute error was 0.18 eV (20% of the mean size) in rev-vdW-DF2, 0.33 (37%) in r²SCAN+rVV10, 0.18 (21%) in optB88-vdW and 0.27 (30%) in RPBE. These are too few for a pass.", "A lower arrangement may exist. A fragment that is no step's reactant has seldom had such a start.", "Of 161 random states and tops on covered faces, a search twice as long from another seed found one lower by over 0.1 eV for 29 (18%), by 1.12 eV at most, and only a higher one for 25. It found one for 1 of the 2 that had none.", "In 14 random cases with no spin in the narrower cells, VASP's r²SCAN+rVV10 gave the saddles' heights over their two ends within 0.008 eV of this program's on average (1.0% of their mean size), and 0.04 eV at worst."], "search": "The learned potential PET-MAD relaxed 72 starts, and then 32 changes to the lowest. Some were set aside, as it bonded to a spectator (3 starts); a spectator broke up (1 start). Another learned potential relaxed the lowest again. DFT relaxed 4 of the proposed structures.", "reaction": "0.5 H2(g) → H*", "its_energy_eV": {"covered": {"rev-vdW-DF2": -0.75, "r²SCAN+rVV10": -0.86, "optB88-vdW": -0.72, "RPBE": -0.63, "range": "0.23 eV, 31% of their mean size (0.14 eV without RPBE)", "signs": "agree"}, "clean": {"rev-vdW-DF2": -0.7, "r²SCAN+rVV10": -0.81, "optB88-vdW": -0.67, "RPBE": -0.58}}, "rise_from_the_clean_face_eV": {"rev-vdW-DF2": -0.04, "r²SCAN+rVV10": -0.05, "optB88-vdW": -0.04, "RPBE": -0.05, "range": "0.01 eV, of values near zero (0.01 eV without RPBE)", "signs": "agree"}, "in_rev-vdW-DF2": {"bonded": "H to 3 Mo", "bonded_on_the_clean_face": "H to 3 Mo", "bonds_to_the_slab_Å": {"H1–Mo(s)": [1.94, 2.03, 2.04]}, "bader_charge_e": -0.47, "work_function_eV": {"the_layer_alone": 3.99, "with_it": 3.98}, "wavenumbers_cm-1": "777 802 1142", "to_the_nearest_spectators_Å": ["H1–H(l) 3.57", "H1–H(l) 4.06"], "structure_Å": "H1 0.00 0.00 1.07; Mo(s) 1.43 0.90 -0.05; Mo(s) -0.32 -1.68 -0.06; Mo(s) -1.28 0.91 -0.07; H(l) 3.17 -1.12 2.27; H(l) 0.63 3.90 2.01"}, "run_times": ["a search for a fragment's layers with the learned potential PET-MAD (128 atoms): 2,305 s on 16 vCPUs (AMD EPYC).", "anneals by molecular dynamics, and relaxations with a learned potential, and not DFT (80 atoms): 103 s on one shared H100.", "relaxations with a learned potential, and not DFT, 2 runs (80 to 81 atoms): 1 s each on one shared H100.", "rev-vdW-DF2 relaxation of a slab in our DFT code, 8 runs (80 to 81 atoms): 70 to 236 s each on 16 vCPUs (AMD EPYC, Intel Xeon).", "rev-vdW-DF2 single point on a slab in our DFT code, with a search for lower electronic states, 4 runs (80 to 81 atoms): 27 to 371 s each on 16 vCPUs (AMD EPYC).", "a search for a fragment's poses with the learned potential PET-MAD (65 atoms): 28 s on 16 vCPUs (AMD EPYC).", "a search for a fragment's poses among spectators with the learned potential PET-MAD (81 atoms): 135 s on 16 vCPUs (AMD EPYC).", "r²SCAN+rVV10 single point on a slab in our DFT code, with a search for lower electronic states, 2 runs (80 to 81 atoms): 133 to 192 s each on 16 vCPUs (AMD EPYC, Intel Xeon).", "optB88-vdW single point on a slab in our DFT code, with a search for lower electronic states, 2 runs (80 to 81 atoms): 49 to 52 s each on 16 vCPUs (AMD EPYC).", "RPBE single point on a slab in our DFT code, with a search for lower electronic states, 2 runs (80 to 81 atoms): 35 to 44 s each on 16 vCPUs (AMD EPYC).", "rev-vdW-DF2 force constants of an adsorbate by finite differences in our DFT code (81 atoms): 255 s on 16 vCPUs (Intel Xeon)."]}